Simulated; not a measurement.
{"formula": "Nb3Sn", "space_group": "Pm-3n", "property": "the elastic constants, and the bulk, shear and Young's moduli", "method": {"name": "small strains, starting from the crystal as relaxed in revPBE", "program": "our DFT code", "run_in": "revPBE", "as_run": ["Our DFT code strained the relaxed crystal, in revPBE."], "in_general": "The cell is strained slightly along each independent direction, its atoms are relaxed, and the elastic constants are read from the stresses, in the ground state's own method and magnetic order. The moduli are Hill's means for a dense polycrystal at 0 K. They say how a perfect crystal gives at first, and nothing of when it yields or breaks. Our DFT code, VASP or ABINIT gives the forces and stresses, and our own scripts fit the constants to them. Outside our DFT code they also relax the atoms, and they correct VASP's stress for its cutoff."}, "notes": ["Our DFT code strained the relaxed crystal, in revPBE."], "values": {"bulk_modulus_in_GPa": 158, "shear_modulus_in_GPa": 28, "Young's_modulus_in_GPa": 79}, "structure": {"cell": {"a": 5.341}, "sites": [["Nb", "6c", 0.25, 0, 0.5], ["Sn", "2a", 0, 0, 0]], "relaxed_in": "revPBE", "starting_structure": "a measured one from the Crystallography Open Database"}, "notes_on_the_results": {"notes": ["Elastic constants in GPa (atoms relaxed under strains of about 2%): C₁₁ = 206, C₁₂ = 134, C₄₄ = 23.7.", "A polycrystal, by Hill's mean: bulk modulus 158 GPa, shear modulus 28.0 GPa, Young's modulus 79.2 GPa, Poisson's ratio 0.42."]}, "run_times": {"this_calculation": ["Our DFT code, revPBE relaxation in a fixed cell for the elastic constants, 2 runs (8 atoms, 13×13×13 k-mesh, 6 steps): 35 to 41 s each on 16 vCPUs (AMD EPYC)."]}}